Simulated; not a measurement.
{"formula": "TiRu", "space_group": "Pm-3m", "property": "lattice thermal conductivity", "of": {"temperature_K": 600}, "method": {"name": "the phonons' Boltzmann equation with three-phonon, four-phonon and isotope scattering but none by electrons, and wave-like tunnelling between branches, on forces from r²SCAN", "program": "The DFT code, phono3py 4.13 and FourPhonon 1.3, with our own scripts for the force constants", "known_error": "In our test on six metals, against the lattice's part in published calculations that have the electrons' scattering, three came within 15% and three were about 2 to 4 times too high, and four carbides and nitrides that we checked for their high values were 4 to 9 times too high."}, "notes": ["The conductivity is a mean over directions, for the perfect lattice as it is at 0 K, whether or not that survives to this temperature.", "The force constants were fitted to the forces in 72 randomly displaced supercells, without the long-range forces of Born charges, which need a gap.", "In r²SCAN the crystal has no gap, or one of under 0.1 eV. Heat that electrons carry, which is most of a good metal's, is left out, and so is their scattering of phonons. In our test, InAs, InSb and black phosphorus, whose calculated gaps are under 0.1 eV, came within 13% of their measured conductivities. Cu, TiC and θ-TaN came within 15% of the lattice's part in published calculations that have that scattering, but W was 4 times as high. Al was about 2 to 3.5 times as high as published even without it.", "The strongest bonds set the cubic forces' share, which says little of a loosely held atom.", "The carriers' medians are weighted by the heat that each mode carries, and that of the free path needn't be the product of the other two. These medians follow whichever modes still carry the heat, so more scattering can raise them.", "Branches are counted from the lowest at each wavevector.", "The phonons' mesh has 9,261 wavevectors, and a listed mode's share of the heat is that of all its equivalent wavevectors together. The modes nearest Γ also stand for the longer waves that the mesh misses, so their shares, and those of the lowest frequencies, depend on the mesh.", "The grains' walls are taken to scatter every phonon.", "The heat capacity and the diffusivity too are the vibrations' alone.", "The supercells' electrons are smeared by 0.2 eV, which weakens any anomaly that comes from the Fermi surface.", "Wavevectors q are in the reciprocal axes of the conventional cell."], "values": {"conductivity_W_per_m_K": 40, "isotopically_pure_conductivity_W_per_m_K": 51, "conductivity_in_100_nm_grains_W_per_m_K": 29, "lattice_thermal_diffusivity_mm2_per_s": 14, "isochoric_heat_capacity_MJ_per_m3_K": 2.8, "heat_carriers": {"median_free_path_nm": 28, "median_speed_km_per_s": 2.9, "median_lifetime_ps": 9.4, "percent_of_heat_capacity_that_carries_half_the_heat": 13}, "frequency_below_which_heat_is_carried_cm-1": {"50%": 166, "90%": 261}, "percent_of_heat_by_frequency_cm-1": {"0 to 50": 7, "50 to 100": 10, "100 to 150": 22, "150 to 200": 29, "200 to 250": 17, "250 to 300": 11, "over 300": 4}, "percent_of_heat_by_branch": {"1": 25, "2": 22, "3": 23, "4": 12, "5": 11, "6": 7}, "modes_that_carry_the_most_heat": [{"branch": 3, "at": "q = (1/21, 1/21, 0)", "equivalent_wavevectors": 12, "frequency_cm-1": 47, "speed_km_per_s": 6.3, "lifetime_ps": 44, "percent_of_heat": 1.3}, {"branch": 3, "at": "q = (1/21, 0, 0)", "equivalent_wavevectors": 6, "frequency_cm-1": 36, "speed_km_per_s": 6.9, "lifetime_ps": 60, "percent_of_heat": 1.2}, {"branch": 3, "at": "q = (1/7, 2/21, 1/21)", "equivalent_wavevectors": 48, "frequency_cm-1": 119, "speed_km_per_s": 5.5, "lifetime_ps": 13, "percent_of_heat": 0.9}, {"branch": 3, "at": "q = (4/21, 2/21, 1/21)", "equivalent_wavevectors": 48, "frequency_cm-1": 144, "speed_km_per_s": 4.9, "lifetime_ps": 15, "percent_of_heat": 0.8}, {"branch": 3, "at": "q = (4/21, 1/7, 1/21)", "equivalent_wavevectors": 48, "frequency_cm-1": 154, "speed_km_per_s": 4.5, "lifetime_ps": 14, "percent_of_heat": 0.7}, {"branch": 2, "at": "q = (1/21, 0, 0)", "equivalent_wavevectors": 6, "frequency_cm-1": 17, "speed_km_per_s": 3.2, "lifetime_ps": 140, "percent_of_heat": 0.6}, {"branch": 1, "at": "q = (1/21, 0, 0)", "equivalent_wavevectors": 6, "frequency_cm-1": 17, "speed_km_per_s": 3.2, "lifetime_ps": 140, "percent_of_heat": 0.6}, {"branch": 3, "at": "q = (2/21, 1/21, 0)", "equivalent_wavevectors": 24, "frequency_cm-1": 76, "speed_km_per_s": 6.4, "lifetime_ps": 12, "percent_of_heat": 0.6}], "heat_capacity_weighted_anharmonic_linewidth_percent_of_frequency": 0.34, "cubic_forces_at_classical_thermal_displacements_percent_of_harmonic": 13, "four_phonon_percent_of_heat_carrying_phonons_scattering": 15, "tunnelling_percent_of_conductivity": 0}, "structure": {"cell": {"a": 3.066}, "sites": [["Ti", "1a", 0, 0, 0], ["Ru", "1b", 0.5, 0.5, 0.5]], "relaxed_in": "r²SCAN", "starting_structure": "a measured one from the Crystallography Open Database"}, "ground_state": {"method": "r²SCAN", "program": "dft", "energy_above_hull_meV_per_atom": 0, "magnetic_order": "none"}, "notes_on_the_results": {"notes": ["The conductivity would be 24% higher without four-phonon scattering, and 9% lower in the relaxation-time approximation.", "Our own correction for the longest sound waves, which phono3py's mesh samples poorly, gives 2% of the conductivity.", "A separate calculation of its harmonic spectrum, by frozen waves, found no imaginary mode at its own wavevectors."]}, "run_times": {"this_property": ["Drawing of randomly displaced supercells: 1 s on 4 vCPUs (Intel Xeon).", "r²SCAN single point, 74 runs: from 7 s (18 atoms, 72 k-points) to 52 s (24 atoms, 72 k-points) on 16 vCPUs, summing to 20 min.", "r²SCAN single point, 2 runs (16 atoms, 72 k-points): 17 s each on 4 vCPUs (AMD EPYC).", "phono3py and FourPhonon, phonon Boltzmann transport with three-phonon scattering and randomly sampled four-phonon processes, after a fit of force constants to given forces (2 atoms, 9,261 three-phonon q-points): 2.7 min on 16 vCPUs (Intel Xeon).", "Together these used 6.0 vCPU-hours."]}}